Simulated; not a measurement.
{"formula": "YBiI6", "space_group": "C2", "property": "relaxed structure and formation energy", "method": {"name": "r²SCAN+rVV10", "program": "dft", "known_error": "On layered crystals in our tests, it missed measured formation enthalpies by 0.08 eV per atom and volumes by 1.9% on average. Its competing phases and elements may have used any of our builds. Put on one zero, their energies agreed within 0.13 meV per atom in nine of ten, but about one magnetic run in fifty ended in another state."}, "notes": ["A learned potential took the relaxation's first steps, and DFT finished it. No distortion of lower symmetry was looked for, except any that an order of spins or orbitals brings, so the crystal may be unstable against one.", "The values with spin–orbit coupling rest on a further run, with no atom moved. All the others leave it out. In our tests on four compounds of Pb, formation energies lay 0.12 eV per atom below measured enthalpies on average without the coupling, and 0.03 below with it.", "The hull is built from a list of measured and predicted phases of these elements, in the same method. Most of those were relaxed by a learned potential and then loosely by DFT, which in a few left the potential's cell as it was.", "In our tests the cohesive energies of 22 transition metals missed by 0.4 eV per atom on average, and a compound carries its elements' errors in proportion.", "Without spin–orbit coupling, which lowers free atoms of Tl, Pb, Bi and Po, the cohesive energy is too high.", "A label such as I1 counts that element's sites, in the structure's order.", "Through its 6 I, Y shares edges with 3 Bi. Through its 6 I, Bi shares edges with 3 Y.", "Our list of phases has no other structure of this formula, so none was compared.", "Without spin–orbit coupling, the gap in r²SCAN+rVV10 of a compound of Pb, Bi or Po can be far wider than the real one, as it is in PbTe and Bi₂Te₃.", "With spin–orbit coupling a gap in r²SCAN+rVV10 is usually too narrow, so it needn't be nearer the real one than the gap without."], "values": {"formation_energy_eV_per_atom": -1.065, "energy_above_hull_meV_per_atom": 4, "cohesive_energy_eV_per_atom": 3.02, "band_gap_eV": 3.05, "gap_is_direct": false, "least_direct_gap_eV": 3.16, "density_g_per_cm3": 5.12, "volume_Å3_per_atom": 42.98, "magnetic_order": "none", "formation_energy_with_spin_orbit_eV_per_atom": -1.014, "band_gap_with_spin_orbit_eV": 2.04, "least_direct_gap_with_spin_orbit_eV": 2.11, "dimensions_of_bonding": 2, "is_polar": true, "nearest_neighbours_Å": {"Y–I": 3.03, "Bi–I": 3.08}, "neighbours": {"Y": "6 I at 3.03 Å [YI₆ octahedron]", "Bi": "6 I (4 at 3.08 and 2 at 3.09 Å) [BiI₆ octahedron]", "I1": "1 Y at 3.03 Å and 1 Bi at 3.09 Å", "I2": "1 Y at 3.03 Å and 1 Bi at 3.08 Å", "I3": "1 Y at 3.03 Å and 1 Bi at 3.08 Å"}, "lowest_mixture_of_other_formulas": [{"formula": "BiI3", "space_group": "R-3", "share_of_atoms": 0.5, "formation_energy_eV_per_atom": -0.513, "structure_is_from": "the Materials Project"}, {"formula": "YI3", "space_group": "R-3", "share_of_atoms": 0.5, "formation_energy_eV_per_atom": -1.624, "structure_is_from": "the Materials Project"}], "energy_above_that_mixture_meV_per_atom": 4}, "structure": {"cell": {"a": 7.541, "b": 13.058, "c": 7.414, "beta": 109.62}, "sites": [["Y", "2a", 0, 0, 0], ["Bi", "2a", 0, 0.3333, 0], ["I", "4c", 0.2435, 0.1637, 0.256], ["I", "4c", 0.2441, 0.9991, 0.7484], ["I", "4c", 0.2482, 0.8373, 0.2525]], "relaxed_in": "r²SCAN+rVV10", "before_relaxation": {"source": "a calculated one from the Open Quantum Materials Database", "space_group": "C2", "cell": {"a": 7.74, "b": 13.424, "c": 7.723, "beta": 109.08}, "sites": [["Y", "2a", 0, 0, 0], ["Bi", "2a", 0, 0.3321, 0], ["I", "4c", 0.2264, 0.1626, 0.2474], ["I", "4c", 0.2419, 0.9926, 0.7576], ["I", "4c", 0.2482, 0.8428, 0.2421]]}}, "notes_on_the_results": {"notes": ["The strongest bonds, judged by their lengths, form layers, and the shortest contact between those is I–I at 4.23 Å.", "The formation energy is relative to hcp Y (ferromagnetic in r²SCAN+rVV10, unlike the real metal; the moments lower that metal by about 40 meV per Y atom), rhombohedral Bi and solid I₂.", "The relaxed crystal is itself among the listed phases, one from OQMD.", "No moments survive from a start with parallel spins.", "The band gap is indirect, from a point near k = (0.18, 0.3, 0.18) to the zone-boundary point k = (0.5, 0.5, −0.5). The least direct gap lies at the zone-boundary point k = (0, 1, 0). Here k is in the reciprocal axes of the conventional cell."]}, "run_times": {"relaxation_and_ground_state": ["The learned potential PET-MAD, first guess at the structure, which DFT may not use (8 atoms): 10 s on 4 vCPUs (Intel Xeon).", "r²SCAN+rVV10 single point, 2 runs (8 atoms, 3×3×3 k-mesh): 14 s (spin-polarised) and 14 s on 4 vCPUs.", "r²SCAN+rVV10 relaxation (8 atoms, 3×3×3 k-mesh, 7 steps): 35 s on 4 vCPUs (Intel Xeon).", "r²SCAN+rVV10 relaxation (8 atoms, 5×5×5 k-mesh, 2 steps): 18 s on 16 vCPUs (Intel Xeon).", "r²SCAN+rVV10 single point with band energies (8 atoms, 3×3×3 k-mesh, bands at 78 k-points): 8 s on 16 vCPUs (AMD EPYC).", "r²SCAN+rVV10 single point with band energies, 2 runs (8 atoms, 3×3×3 k-mesh): 13 s (bands at 34 k-points) and 33 s (bands at 37 k-points) on 4 vCPUs.", "r²SCAN+rVV10+SOC single point with band energies, 2 runs (8 atoms, 3×3×3 k-mesh): 15 s (bands at 10 k-points) and 22 s (with a search for the band edges over many further k-points) on 16 vCPUs (Intel Xeon).", "Together these used 25 vCPU-minutes."]}}